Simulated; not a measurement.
{"formula": "SrAlB3O6F2", "space_group": "P2_1/c", "property": "effective masses", "method": {"name": "r²SCAN without spin–orbit coupling or phonons, as the bare bands' conductivity masses, averaged over each edge's carriers at 300 K", "program": "The DFT code and BoltzTraP2 26.3.1", "known_error": "We have no test on bands as narrow as its holes', whose masses depend strongly on the functional, and whose real carriers often hop as small polarons, while in our tests the electrons' masses of 12 semiconductors were 8% off HSE06's."}, "notes": ["A carrier's mass is the harmonic mean over directions.", "The distance to the next band is the least at one k-point, among the states within 0.1 eV of the edge.", "A density-of-states mass gives the effective density of states at 300 K, and can lie under the conductivity mass where a band isn't parabolic.", "Values are capped at 50 mₑ. A heavier mass is only rough, and the interpolation's noise can make it far too light.", "Coordinates of k are in the reciprocal axes of the conventional cell.", "The remaining notes are on the crystal's structure and ground state.", "The gap in r²SCAN is typically 20 to 30% too narrow, by our tests."], "structure": {"cell": {"a": 6.954, "b": 12.497, "c": 7.271, "beta": 110.5}, "sites": [["Sr", "4e", 0.1624, 0.1414, 0.1255], ["Al", "4e", 0.0515, 0.0967, 0.6237], ["B", "4e", 0.2877, 0.7431, 0.0155], ["B", "4e", 0.3605, 0.5675, 0.168], ["B", "4e", 0.4778, 0.0997, 0.8543], ["O", "4e", 0.1046, 0.7171, 0.8855], ["O", "4e", 0.1671, 0.5342, 0.0839], ["O", "4e", 0.2913, 0.1397, 0.8239], ["O", "4e", 0.3423, 0.6505, 0.5372], ["O", "4e", 0.4253, 0.6686, 0.1384], ["O", "4e", 0.4867, 0.0023, 0.2109], ["F", "4e", 0.0306, 0.5358, 0.6887], ["F", "4e", 0.1561, 0.1637, 0.4567]], "relaxed_in": "r²SCAN", "starting_structure": "a calculated one from the Open Quantum Materials Database"}, "values": {"electron_mass_mₑ": 0.59, "electron_masses_by_direction_mₑ": {"at 10° from c": 0.48, "along b": 0.62, "at 10° from the normal to the bc plane": 0.69}, "electron_density_of_states_mass_mₑ": 0.59, "effective_density_of_conduction_states_at_300_K_per_cm3": 1.1e+19, "conduction_bottom_at": "Γ", "distance_to_the_next_conduction_band_eV": 0.65, "hole_mass_mₑ": 32, "hole_masses_by_direction_mₑ": {"along b": 19, "at 14° from the normal to the bc plane": 30, "at 14° from c": "over 50"}, "hole_density_of_states_mass_mₑ": 23, "effective_density_of_valence_states_at_300_K_per_cm3": 2.8e+21, "valence_top_at": "near k = (0.02, 0, 0.2)", "distance_to_the_next_valence_band_eV": 0.0}, "ground_state": {"method": "r²SCAN", "program": "dft", "energy_above_hull_meV_per_atom": 1, "magnetic_order": "none"}, "notes_on_the_results": {"notes": ["The valence band comes within 0.02 eV of its top at Γ too.", "Holes, whose edge lies at a point near k = (0.02, 0, 0.2): 18.7 mₑ along b, 30.2 at 14° from the normal to the bc plane and 160 at 14° from c, with a harmonic mean of 32.3. Their band comes within 0.02 eV of that edge at Γ, where the gap counts as direct. Their density-of-states mass, with all bands and valleys, is 22.9 mₑ. At the edge's own wavevector, the next band lies 0.05 eV lower. Among the states within 0.1 eV of the edge, that vertical distance falls to zero."]}, "run_times": {"this_property": ["r²SCAN single point with band energies, 7 runs (52 atoms, 18 k-points): from 11 s (bands at 1 k-point) to 81 s (bands at 320 k-points) on 16 vCPUs (AMD EPYC), summing to 5.6 min.", "BoltzTraP2, band interpolation and Boltzmann transport (52 atoms, 16 bands, 415 irreducible k-points): 17 s on 4 vCPUs (AMD EPYC).", "Together these used 90 vCPU-minutes."]}}